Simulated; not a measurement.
{"formula": "NbVO5", "space_group": "P4/nmm", "property": "electronic permittivity and Born charges", "method": {"name": "HSE06 perturbation theory, with the ions held, on the structure from r²SCAN", "program": "dft", "known_error": "In our tests of HSE06 on 19 crystals without moments, the electronic permittivity was typically 2% from the measured one, and at worst 35% too low."}, "notes": ["The indices and the reflectance, at normal incidence, hold well below the gap and above the vibrations, and the polarisability is by Clausius and Mossotti's relation. A single permittivity is a mean over directions, and the single index and the reflectance follow from the mean electronic permittivity. The principal indices are listed lowest first, and the birefringence is their spread.", "Tensors have x along a and y in the plane of a and b, and a Born tensor is that of the atom at its site's listed position, with a row for each direction of the field. An element's sites are numbered in the structure's order.", "The remaining notes are on the crystal's structure and ground state.", "In our tests on thirteen oxides of pentavalent V, the gap in r²SCAN was from 13% narrower than the measured one to 30% wider, and more often wider."], "caution": "Some of these results are doubtful; see the notes after them.", "structure": {"origin_choice": 2, "cell": {"a": 6.763, "c": 4.1}, "sites": [["Nb", "2c", 0.25, 0.25, 0.3038], ["V", "2a", 0.75, 0.25, 0], ["O", "2c", 0.25, 0.25, 0.7348], ["O", "8i", 0.25, 0.5416, 0.2336]], "relaxed_in": "r²SCAN", "starting_structure": "a calculated one from the Materials Project"}, "values": {"electronic_permittivity": 4.61, "refractive_index": 2.15, "principal_refractive_indices": [1.971, 2.229, 2.229], "birefringence": 0.257, "reflectance_below_the_gap": 0.133, "electronic_polarisability_Å3_per_formula_unit": 12.2, "electronic_permittivity_tensor": [[4.97, 0, 0], [0, 4.97, 0], [0, 0, 3.89]], "born_charges_e": [{"site": "Nb", "mean": 7.79, "tensor": [[8.53, 0, 0], [0, 8.53, 0], [0, 0, 6.32]]}, {"site": "V", "mean": 5.21, "tensor": [[6.05, 0, 0], [0, 6.05, 0], [0, 0, 3.53]]}, {"site": "O1", "mean": -2.36, "tensor": [[-1.22, 0, 0], [0, -1.22, 0], [0, 0, -4.65]]}, {"site": "O2", "mean": -2.66, "tensor": [[-0.89, 0, 0], [0, -5.79, 2.07], [0, 0.97, -1.3]]}]}, "ground_state": {"method": "r²SCAN", "program": "dft", "energy_above_hull_meV_per_atom": 8, "magnetic_order": "none"}, "notes_on_the_results": {"notes": ["The structure's stability wasn't tested in HSE06. In r²SCAN a vibration at Γ is imaginary, at 45i cm⁻¹.", "The remaining notes are on the crystal's structure and ground state.", "The crystal lies 8 meV per atom above another structure of this formula, one from the Materials Project in space group P2_1/c."]}, "run_times": {"this_property": ["HSE06 single point (14 atoms, 24 k-points): 14 s on 16 vCPUs (AMD EPYC).", "HSE06 DFPT permittivity and Born charges with their ground state (14 atoms, 24 k-points): 2.5 min on 16 vCPUs (AMD EPYC).", "Together these used 45 vCPU-minutes."]}}